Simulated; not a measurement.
{"formula": "Tl3InV2Cl9", "space_group": "C2/m", "property": "orbital make-up of the electronic states", "method": {"name": "r²SCAN+U+rVV10 (U = 1 eV on V), with Löwdin's projections of the states", "program": "our DFT code", "known_error": "In our tests on eleven compounds of Cr to Ni, VASP's U, which acts on other orbitals than our DFT code's, gave the d states 1 to 9 points more of the valence edge, in one made the lowest empty state another band's, and moved the d states' centre up by up to 0.4 eV and the anion's p down by up to 0.6 in the five where those were compared, while another choice of orbitals often changes a share by 10 to 60% of itself."}, "notes": ["Our DFT code projects the states on free atoms' orbitals, made orthogonal by Löwdin's method, and our own script averages over energy, so counts and shares are approximate.", "A shell's centre is the mean energy of the middle 80% of its filled states, over all its element's atoms, and its marks are the means around their 10% and 90% points. Its count includes its share of the bonds, so a formally empty shell has one too.", "Energies are from the valence-band top, and states are counted down to −17 eV. A shell may have gaps between its marks, so its centre is a mean and needn't be a level. Weight in a distant band can pull a mark far out, and the centre too.", "The U lowers the filled states of the shell that it acts on and raises the empty ones, so these figures depend on its size.", "The shares of the highest filled and the lowest empty state are means over any states that are degenerate with them. Those within 0.3 eV can differ, since a flatter band nearby can outweigh that state.", "The rest of the states lies in shells that aren't named, such as most elements' outer s, or in no orbital, as between the atoms. Most metals' empty p shells aren't projected on, so their neighbours' counts and shares take in part of that weight.", "These states are calculated without spin–orbit coupling, which would split In 5p and Tl 6p.", "The remaining notes are on the crystal's structure and ground state.", "In our tests on five chlorides and bromides, the gap in r²SCAN with a U was up to 1.5 eV too narrow.", "r²SCAN+U+rVV10 can choose the wrong magnetic order, or give one to a crystal that really has none.", "With a U, an order of the d orbitals can distort a crystal far more than it really does."], "caution": "The crystal's structure or ground state is in some doubt; see the notes after the results.", "structure": {"cell": {"a": 12.016, "b": 7.019, "c": 9.912, "beta": 91.24}, "sites": [["Tl", "2a", 0, 0, 0], ["Tl", "4i", 0.3255, 0, 0.2685], ["In", "2c", 0, 0, 0.5], ["V", "4i", 0.3334, 0, 0.8497], ["Cl", "2b", 0, 0.5, 0], ["Cl", "4e", 0.25, 0.25, 0], ["Cl", "4i", 0.1634, 0, 0.7281], ["Cl", "8j", 0.0911, 0.2542, 0.2838]], "relaxed_in": "r²SCAN+U+rVV10 (U = 1 eV on V)", "starting_structure": "a calculated one from the Alexandria database"}, "values": {"filled_shells": {"Tl 6s": {"electrons_per_atom": 2.0, "centre_eV": -4.6, "lower_mark_eV": -5.9, "upper_mark_eV": -2.3}, "Tl 6p": {"electrons_per_atom": 0.7, "centre_eV": null, "lower_mark_eV": null, "upper_mark_eV": -2.3}, "In 5s": {"electrons_per_atom": 1.9, "centre_eV": -2.37, "lower_mark_eV": -5.7, "upper_mark_eV": -0.6}, "In 5p": {"electrons_per_atom": 0.8, "centre_eV": null, "lower_mark_eV": null, "upper_mark_eV": -2.9}, "V 3d": {"electrons_per_atom": 3.5, "centre_eV": -1.9, "lower_mark_eV": -5.3, "upper_mark_eV": -0.3}, "Cl 3p": {"electrons_per_atom": 5.5, "centre_eV": -3.43, "lower_mark_eV": -5.3, "upper_mark_eV": -2.1}}, "shares_within_0.3_eV_of_the_valence_band_top_percent": {"V 3d": 79, "Cl 3p": 15, "In 5s": 3, "Tl 6p": 1, "In 5p": 1, "the rest": 1}, "shares_within_0.3_eV_of_the_conduction_band_bottom_percent": {"V 3d": 79, "Cl 3p": 15, "In 5s": 2, "Tl 6p": 2, "In 5p": 1, "the rest": 1}, "shares_of_the_highest_filled_state_percent": {"V 3d": 75, "Cl 3p": 18, "In 5s": 5, "the rest": 1}, "shares_of_the_lowest_empty_state_percent": {"V 3d": 83, "Cl 3p": 12, "Tl 6p": 2, "In 5p": 1, "the rest": 1}}, "ground_state": {"method": "r²SCAN+U+rVV10", "program": "our DFT code", "energy_above_hull_meV_per_atom": 117, "magnetic_order": "antiferromagnetic"}, "notes_on_the_results": {"notes": ["Part of Tl 6p lies far down, among the s bands, which pull its lower mark down to −16.0 eV, and can pull its centre too, which comes out at −6.01 eV, so neither is given as a value.", "Part of In 5p lies far down, among the s bands, which pull its lower mark down to −15.5 eV, and can pull its centre too, which comes out at −6.88 eV, so neither is given as a value.", "The remaining notes are on the crystal's structure and ground state.", "The crystal's relaxation began in space group P-3m1 with 15 atoms in the primitive cell, and didn't keep that symmetry.", "The electrons with a U may settle in several states, and this is the lowest that a search found in this cell.", "The ground state's band edges weren't searched for again with spin–orbit coupling, so its gap with that may be too wide."]}, "run_times": {"this_property": ["Our DFT code, r²SCAN+U+rVV10 single point with density of states (30 atoms, 60 k-points, 240-point k-mesh for the density of states, spin-polarised): 8.3 min on 16 vCPUs (Intel Xeon)."]}}